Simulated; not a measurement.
{"formula": "Sr2PbO4", "space_group": "Pbam", "property": "Seebeck coefficient against doping and temperature", "of": {"carriers": "holes"}, "method": {"name": "Boltzmann equation at a constant relaxation time, on HSE06's bands with spin–orbit coupling, as our own script fitted them to its levels and r²SCAN's", "program": "The DFT code and BoltzTraP2 26.3.1", "known_error": "In our only tests with gaps over 1 eV in r²SCAN, on three oxides and TiCoSb, whose gaps reach 2.2 eV, it fell short of all 14 measured coefficients, typically by a third. Our checks add no k-points between the lines that a note describes, so a value can occasionally be off by several times what they show, above all where many bands cross near an edge, as in a supercell."}, "notes": ["Each mass is that of one parabolic band with as many holes and the same conductivity or Seebeck coefficient.", "The values without an axis are for grains of all orientations side by side.", "While one sign of carrier conducts, the coefficient depends on how the relaxation time changes with energy, and not on its length. The second set of values has scattering in proportion to the density of states, which in doped crystals missed measurements by more, nearly always falling short, and sometimes had the wrong sign.", "Doping only moves the Fermi level in the static crystal's bands, which is crude at 10²¹ per cm³. Phonon drag and polarons are left out, and whether the crystal can be so doped or so heated isn't calculated.", "The remaining notes are on the crystal's structure and ground state.", "The gap in r²SCAN is typically 20 to 30% too narrow, by our tests."], "caution": "Some of these results are doubtful; see the notes after them.", "structure": {"cell": {"a": 6.168, "b": 10.132, "c": 3.512}, "sites": [["Sr", "4g", 0.0742, 0.3191, 0], ["Pb", "2b", 0, 0, 0.5], ["O", "4g", 0.2247, 0.0508, 0], ["O", "4h", 0.1329, 0.8072, 0.5]], "relaxed_in": "r²SCAN", "starting_structure": "a measured one from the Crystallography Open Database"}, "values": {"net_doping_per_cm3": [1e+18, 1e+19, 1e+20, 1e+21], "seebeck_coefficient_microvolt_per_K": {"300 K": [673, 475, 282, 115], "600 K": [769, 571, 374, 186], "900 K": [821, 623, 425, 232]}, "seebeck_coefficient_with_scattering_by_density_of_states_microvolt_per_K": {"300 K": [614, 417, 226, 72], "600 K": [704, 505, 308, 121], "900 K": [756, 557, 359, 166]}, "seebeck_coefficient_by_axis_microvolt_per_K": {"a": {"300 K": [669, 472, 278, 104], "600 K": [752, 554, 357, 166], "900 K": [804, 605, 408, 215]}, "b": {"300 K": [661, 463, 270, 105], "600 K": [750, 552, 355, 166], "900 K": [798, 599, 401, 207]}, "c": {"300 K": [726, 528, 333, 154], "600 K": [828, 630, 432, 238], "900 K": [870, 672, 473, 276]}}, "conductivity_over_relaxation_time_1e18_per_ohm_m_s": {"300 K": [0.0097, 0.097, 0.97, 9.8], "600 K": [0.0087, 0.087, 0.86, 8.1], "900 K": [0.0069, 0.069, 0.69, 6.5]}, "conductivity_over_relaxation_time_by_axis_1e18_per_ohm_m_s": {"a": {"300 K": [0.008, 0.08, 0.8, 7.7], "600 K": [0.0066, 0.066, 0.65, 5.8], "900 K": [0.0048, 0.048, 0.48, 4.3]}, "b": {"300 K": [0.017, 0.17, 1.7, 15], "600 K": [0.013, 0.13, 1.3, 12], "900 K": [0.0096, 0.096, 0.95, 8.6]}, "c": {"300 K": [0.0044, 0.044, 0.46, 6.4], "600 K": [0.0062, 0.062, 0.63, 6.8], "900 K": [0.0064, 0.064, 0.64, 6.5]}}, "fermi_level_below_the_valence_band_top_eV": {"300 K": [-0.14, -0.08, -0.01, 0.08], "600 K": [-0.33, -0.21, -0.09, 0.05], "900 K": [-0.56, -0.38, -0.2, -0.01]}, "conductivity_mass_in_electron_masses": {"300 K": [2.9, 2.9, 2.9, 2.9], "600 K": [3.2, 3.2, 3.3, 3.5], "900 K": [4.1, 4.1, 4.1, 4.4]}, "seebeck_mass_in_electron_masses": {"300 K": [4.0, 4.0, 4.1, 4.3], "600 K": [4.2, 4.2, 4.2, 4.3], "900 K": [4.2, 4.2, 4.2, 4.2]}, "highest_power_factor_over_relaxation_time_1e10_W_per_m_K2_s": {"300 K": 13, "600 K": 28, "900 K": 35}, "doping_at_that_power_factor_per_cm3": {"300 K": 8e+20, "600 K": 1e+21, "900 K": 1e+21}, "seebeck_coefficient_at_that_power_factor_microvolt_per_K": {"300 K": 130, "600 K": 186, "900 K": 232}, "gap_of_these_bands_eV": 2.64}, "ground_state": {"method": "r²SCAN", "program": "dft", "energy_above_hull_meV_per_atom": 0, "magnetic_order": "none"}, "notes_on_the_results": {"notes": ["The bands are r²SCAN's, corrected by a fit to HSE06's own levels at 54 k-points. Near the edges the fit misses a point that is left out of it by about 13 meV, on average.", "The bands have a gap of 2.64 eV, against a gap of 1.88 eV in r²SCAN with spin–orbit coupling.", "Within 0.3 eV of their top, the valence bands have maxima at the zone-boundary point k = (0, 0, 0.5) (one valley), at Γ (one valley, 0.20 eV lower), at the zone-boundary point k = (0, 0.5, 0) (one valley, 0.22 eV lower) and at the zone-boundary point k = (0, 0.5, 0.5) (one valley, 0.29 eV lower). Here k is in the reciprocal axes of the conventional cell. Valleys with a barrier of under 15 meV between them count as one. Where two bands cross, the interpolation can make the crossing look like a valley.", "The sums count the calculated bands' states within 1.2 eV of the band edges, with BoltzTraP2's limit on the Fermi function's argument (fd._FD_XMAX) set to 60. For the second set, our script finds the mean squared velocity at each energy in bins of 0.005 meV, on up to eight randomly shifted k-meshes.", "BoltzTraP2 interpolated the bands from 486 k-points that symmetry leaves distinct, and misses further points near the edges by about 1 meV. The crystal's lattice planes lie up to 10.1 Å apart, so each k-point near a band edge was put on a line of 12 across the zone, at right angles to those planes. As a check, the sums were repeated with lines of half as many, and with a Fourier series that is smoother from one line to the next, each time with other random shifts. That changes the given tables of Seebeck coefficients and conductivities by 5% or less, with a coefficient's size taken as at least 86 μV/K and at most 500.", "The highest power factor is sought among the dopings of 10¹⁷ to 10²¹ per cm³ that give the coefficient the carriers' own sign, and leave the Fermi level within 0.5 eV of the gap. At 600 and 900 K it is still rising at one of those limits.", "The remaining notes are on the crystal's structure and ground state.", "Learned potentials relaxed some other structures of this formula and put them higher, and DFT didn't calculate them, so one may still be lower."]}, "run_times": {"this_property": ["r²SCAN+SOC single point with band energies, 6 runs (14 atoms, 48 k-points): from 8 s (bands at 12 k-points) to 31 s (bands at 126 k-points) on 16 vCPUs (AMD EPYC), summing to 92 s.", "Gaussian-process model of a hybrid's correction to the bands, 4 runs: 1 to 4 s each on 4 vCPUs (AMD EPYC), summing to 9 s.", "HSE06+SOC single point with band energies, 3 runs (14 atoms, 30 k-points, light settings): from 71 s (bands at 18 k-points) to 84 s (bands at 12 k-points) on 16 vCPUs (AMD EPYC), summing to 3.8 min.", "r²SCAN+SOC single point with band energies, 3 runs (14 atoms, 48 k-points): from 54 s (bands at 106 k-points) to 60 s (bands at 107 k-points) on 16 vCPUs (Intel Xeon), summing to 2.8 min.", "BoltzTraP2, band interpolation and Boltzmann transport, 3 runs (14 atoms, 14 bands): from 15 s (486 irreducible k-points) to 26 s (321 irreducible k-points) on 4 vCPUs (AMD EPYC), summing to 66 s.", "BoltzTraP2, band interpolation and search for valleys (14 atoms, 14 bands, 173 irreducible k-points): 3 s on 4 vCPUs (AMD EPYC).", "Together these used 2.3 vCPU-hours."]}}